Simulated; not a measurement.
{"formula": "Cu3AsSeS3", "space_group": "Cm", "property": "effective masses", "method": {"name": "HSE06 with spin–orbit coupling and without phonons, as the bare bands' conductivity masses, averaged over each edge's carriers at 300 K", "program": "dft"}, "notes": ["Coordinates of k are in the reciprocal axes of the conventional cell.", "The remaining notes are on the crystal's structure and ground state.", "r²SCAN puts Cu's and Ag's filled d levels too high, so such a compound's gap is typically 0.6 to 1.1 eV too narrow, and can close."], "caution": "Some of these results are doubtful; see the notes after them.", "values": {"electron_mass_mₑ": 0.38, "electron_mass_in_the_lightest_direction_mₑ": 0.28, "electron_mass_in_the_heaviest_direction_mₑ": 0.48, "electron_density_of_states_mass_mₑ": 0.38, "effective_density_of_conduction_states_at_300_K_per_cm3": 5.8e+18, "hole_mass_mₑ": 0.6, "hole_mass_in_the_lightest_direction_mₑ": 0.38, "hole_mass_in_the_heaviest_direction_mₑ": 1.5, "hole_density_of_states_mass_mₑ": 0.85, "effective_density_of_valence_states_at_300_K_per_cm3": 2e+19}, "structure": {"cell": {"a": 7.574, "b": 7.509, "c": 6.509, "beta": 125.24}, "sites": [["Cu", "2a", 0, 0, 0], ["Cu", "4b", 0.0043, 0.2645, 0.5262], ["As", "2a", 0.4893, 0, 0.0105], ["Se", "2a", 0.8765, 0, 0.2711], ["S", "2a", 0.3694, 0, 0.26], ["S", "4b", 0.3696, 0.2468, 0.7586]], "relaxed_in": "r²SCAN", "starting_structure": "a calculated one from the Open Quantum Materials Database"}, "ground_state": {"method": "r²SCAN", "program": "dft", "energy_above_hull_meV_per_atom": 33, "magnetic_order": "none"}, "notes_on_the_results": {"notes": ["Electrons at 300 K, from the DFT code's levels in HSE06, with spin–orbit coupling. The sums are on a k-mesh of 20,736 points, which is filled where there are carriers. HSE06's levels were found at 387 distinct points, and give a gap of 0.39 eV. The electrons lie in one valley at the zone-boundary point k = (1, 0, −0.5). Another minimum is 0.13 eV further from the gap, in one valley at the zone-boundary point k = (0, 1, 0).", "Over all their valleys, the conductivity mass is 0.28 mₑ at 12° from a, 0.44 at 12° from the normal to the ab plane and 0.48 along b, with a harmonic mean of 0.38. The density-of-states mass is 0.38 mₑ, and so the complexity factor is 1.0, which is that mass over the conductivity mass's harmonic mean in all three directions, both unrounded, to the power 3/2. Among the calculated states within 0.1 eV of the edge and the valleys within 0.2 eV, the next band lies at least 1.46 eV higher at the same wavevector.", "HSE06 can misplace one valley against another by 0.1 eV. The assured values, the least that are left with any one moved that far, though none beyond 0.2 eV is moved towards the edge, are 0.37 mₑ for the density-of-states mass and 1.0 for the complexity factor. With such a move either way, of the farther valleys too, or with none, the conductivity mass is estimated at 0.28 to 0.33 mₑ in whichever direction is then lightest, and 0.48 to 0.49 in the heaviest.", "By our limits, HSE06 was made self-consistent on a thinned k-mesh here. In our tests such a mesh left light masses up to 7% off where the direct gap was under 0.8 eV.", "The least direct gap is only 0.58 eV. Light masses often go nearly as that gap, and then share HSE06's error in it. Their mean at 300 K can be well above the mass at the edge itself.", "Holes at 300 K, from the DFT code's levels in HSE06, with spin–orbit coupling. The sums are on a k-mesh of 8,448 points, which is filled where there are carriers. HSE06's levels were found at 383 distinct points, and give a gap of 0.39 eV. The holes lie in one valley at Γ.", "Over all their valleys, the conductivity mass is 0.38 mₑ along b, 0.59 at 12° from the normal to the ab plane and 1.53 at 12° from a, with a harmonic mean of 0.60. The density-of-states mass is 0.85 mₑ, and so the complexity factor is 1.7, which is that mass over the conductivity mass's harmonic mean in all three directions, both unrounded, to the power 3/2. Among the calculated states within 0.1 eV of the edge, the next band lies at least 0.03 eV lower at the same wavevector.", "The least direct gap is only 0.59 eV. Light masses often go nearly as that gap, and then share HSE06's error in it. Their mean at 300 K can be well above the mass at the edge itself."], "on_the_method": {"known_error": "We have no test on so narrow a gap, and in our tests on 15 crystals without moments and with gaps over 1 eV, HSE06's electron masses were typically 10% from the measured ones, while holes' are less sure."}}, "run_times": {"this_property": ["HSE06 single point with band energies, 2 runs (8 atoms, 100 k-points): 1.9 min (bands at 5 k-points) and 2.0 min (bands at 3 k-points) on 16 vCPUs.", "HSE06 single point (8 atoms, 100 k-points): 59 s on 16 vCPUs (AMD EPYC).", "r²SCAN single point with band energies, 2 runs (8 atoms, 45 k-points, bands at 88 k-points): 25 to 26 s each on 4 vCPUs (AMD EPYC).", "HSE06+SOC single point with band energies, 66 runs (8 atoms, 60 k-points): from 5.8 min (bands at 3 k-points) to 20 min (bands at 14 k-points) on 16 vCPUs, summing to 12 h.", "Together these used 190 vCPU-hours."]}}